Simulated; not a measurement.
{"formula": "La2GeI2", "space_group": "R-3m", "property": "point defect", "of": {"defect": "B on Ge's site"}, "method": {"name": "HSE06 supercell at one k-point, with the atoms held where r²SCAN+rVV10 left them after a search in PBEsol, and corrected for its size", "program": "VASP 6.6.1, with our DFT code for the band gap and the permittivities, and pydefect 0.10.1 for the correction"}, "notes": ["Charges from +1 to −1 were calculated, in a supercell of 50 atoms whose images lie 11.8 Å apart. There, at one mean-value k-point, away from Γ, VASP relaxed eight defect structures with PBEsol, and then, with r²SCAN+rVV10, the best at each charge that the defect held. A relaxation stops, often at its first step in the second functional, once it is predicted to gain under 4 meV more in the first or 8 meV in the second, and that gain is counted. One that runs out of steps may have up to 50 meV left. The size correction (after Kumagai and Oba) uses a static permittivity of 7 to 35 by axis.", "Only the nearest neighbours are listed, so longer bonds may be left out."], "caution": "Some of these results are doubtful; see the notes after them.", "structure": {"cell": {"a": 4.47, "c": 32.493}, "sites": [["La", "6c", 0, 0, 0.3851], ["Ge", "3a", 0, 0, 0], ["I", "6c", 0, 0, 0.2183]], "relaxed_in": "r²SCAN+rVV10", "starting_structure": "a measured one from the Crystallography Open Database"}, "values": {"host_band_gap_eV": 0.7, "stable_charges": [0, -1], "transition_levels": [{"charges": "0/-1", "above_valence_band_eV": 0.63, "below_conduction_band_eV": 0.07}]}, "ground_state": {"method": "r²SCAN+rVV10", "program": "our DFT code", "energy_above_hull_meV_per_atom": 0, "magnetic_order": "none"}, "notes_on_the_results": {"notes": ["VASP then ran HSE06 on three of the defect's structures and on the perfect cell, with the atoms held. Those are the states that were stable in r²SCAN or might become so, and the hybrid hasn't tested any other charge. The valence-band top is the perfect cell's highest level, moved by r²SCAN's step from its k-point to the true top, and the gap of 0.7 eV is HSE06's by our DFT code. These values leave out spin–orbit coupling, which narrows the ground state's gap by 0.08 eV.", "As the Fermi level rises through the gap, the defect's charge goes from 0 to −1. (0/−1) lies 0.63 eV above the valence-band top and 0.07 eV below the conduction-band bottom. No positive state was found to be stable in the gap.", "Counting from the valence-band top, the study from r²SCAN+rVV10's energies, in the same gap, has (0/−1) at 0.65 eV.", "At a charge of −1, it has 6 La at 2.88 to 2.92 Å, where Ge had 6 La at 3.08 Å. At a charge of 0, with one unpaired electron and 50% of the atoms' spin on one B, it has 6 La at 2.80 to 3.02 Å, where Ge had 6 La at 3.08 Å.", "Much of the conduction-band bottom lies on La, whose 4f levels r²SCAN+rVV10 misplaces, so the defect's levels are less sure than usual. Not every starting structure settled in the search for a distortion that traps a hole at a charge of −1, so a lower state at a charge of 0 may have been missed.", "The level (0/−1) lies so near the conduction-band bottom that the charge −1 may not be stable.", "The remaining notes are on the crystal's structure and ground state.", "At its size, the gap in r²SCAN+rVV10 is typically 20 to 40% too narrow, by our tests, and can be under half the real one."], "on_the_method": {"known_error": "Only two deep acceptors' levels were checked, which were 0.06 and 0.13 eV deeper than measured."}}, "run_times": {"this_property": ["Our DFT code, r²SCAN single point, 2 runs (5 atoms): 6 s (50 k-points) and 8 s (338 k-points) on 4 vCPUs (AMD EPYC).", "Our DFT code, r²SCAN single point with band energies, 2 runs (5 atoms, 121 k-points): 9 s (bands at 95 k-points) and 9 s (bands at 34 k-points) on 4 vCPUs (AMD EPYC).", "Our DFT code, HSE06 single point with band energies (5 atoms, 100 k-points, bands at 3 k-points): 80 s on 16 vCPUs (Intel Xeon).", "Our DFT code, r²SCAN single point with band energies (5 atoms, 98 k-points, bands at 4 k-points): 9 s on 4 vCPUs (Intel Xeon).", "Our DFT code, r²SCAN DFPT Γ-point phonons, permittivity and Born charges with their ground state (5 atoms, 338 k-points, further k-points of its own for the field's response): 88 s on 16 vCPUs (Intel Xeon).", "pydefect, finite-size charge corrections, 11 runs: 2 to 3 s each on 4 vCPUs, summing to 24 s.", "Its runs, timed or not, include those on the perfect crystal, and the semilocal search for the defect's structures."]}}